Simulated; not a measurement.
{"formula": "Ba2Pd2SbAs", "space_group": "P-6m2", "property": "Mössbauer parameters", "of": {"nucleus": "121Sb"}, "method": {"name": "r²SCAN+rVV10", "program": "dft", "known_error": "In our tests its isomer shifts missed 16 measured ones by 0.5 mm/s on average, and its quadrupole couplings missed 83 measured ones of various elements, three of them Sb's, by 10% in the median."}, "notes": ["The parameters are for atoms at rest. Velocities are for the γ ray of 37.13 keV. The coupling is eQVzz, for the ground level's tabulated quadrupole moment Q of −543 mb (Stone, IAEA, INDC(NDS)-0833, 2021).", "The isomer shift is against InSb, from the density at the nucleus by a straight line that is fitted to the measured shifts of 16 sites. In our tests that line put InSb itself at +0.47 mm/s, and not at zero. How well it ranks similar crystals hasn't been tested.", "Spin–orbit coupling is left out, which can move the gradients at and beside Sb. In our tests it moved some heavy elements' by next to nothing, and Bi's in Bi₂Se₃ by over half."], "values": {"sites": {"Sb": {"isomer_shift_mm_per_s": 1.31, "quadrupole_coupling_mm_per_s": 6.55, "Vzz_1e21_V_per_m2": -14.9, "asymmetry": 0, "Vzz_axis": "along c"}}}, "structure": {"cell": {"a": 4.47, "c": 9.648}, "sites": [["Ba", "2g", 0, 0, 0.233], ["Pd", "1c", "1/3", "2/3", 0], ["Pd", "1f", "2/3", "1/3", 0.5], ["Sb", "1d", "1/3", "2/3", 0.5], ["As", "1e", "2/3", "1/3", 0]], "relaxed_in": "r²SCAN+rVV10", "starting_structure": "a calculated one from the Open Quantum Materials Database"}, "ground_state": {"method": "r²SCAN+rVV10", "program": "dft", "energy_above_hull_meV_per_atom": 14, "magnetic_order": "none"}, "notes_on_the_results": {"notes": ["By Löwdin's projections, Sb's valence shell holds 1.52 s and 3.68 p electrons, of which the p orbital along the axis of Vzz holds 1.37 electrons, and the two across it 1.15 each on average. These counts move charge from anions to cations, so they compare only between sites with like neighbours, and to about 0.03 electron. In our tests such counts followed large changes of a gradient, but not always those of about 10%. In a few test crystals an s electron was worth about −19 mm/s of shift, and a p electron +1."]}, "run_times": {"this_property": ["r²SCAN+rVV10 single point with electric field gradients (6 atoms, 2,916 k-points): 17 s on 16 vCPUs (AMD EPYC).", "r²SCAN+rVV10 single point with electric field gradients (6 atoms, 1,372 k-points): 34 s on 4 vCPUs (AMD EPYC).", "r²SCAN+rVV10 single point (6 atoms, 605 k-points): 26 s on 4 vCPUs (AMD EPYC).", "Together these used 8.5 vCPU-minutes."]}}